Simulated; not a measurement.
{"formula": "Ag2NiF5", "space_group": "Pbam", "property": "relaxed structure and formation energy", "method": {"name": "r²SCAN+U (U = 2.4 eV on Ni)", "program": "dft", "known_error": "On oxides and halides with a U in our tests, it missed measured formation enthalpies by 0.03 eV per atom and volumes by 1% on average. Its competing phases and elements may have used any of our builds. Put on one zero, their energies agreed within 0.13 meV per atom in nine of ten, but about one magnetic run in fifty ended in another state."}, "notes": ["The hull is built from a list of measured and predicted phases of these elements, in the same method. Most of those were relaxed by a learned potential and then loosely by DFT, which in a few left the potential's cell as it was.", "The energies of the metals with a U, and of O₂, F₂ and Cl₂, each have a shift that is fitted to measured formation enthalpies.", "In our tests on fluorides of Cr and Co, the method favoured the metal's higher valence by about 0.2 eV per metal atom, which bears on the energy above the hull.", "A label such as F1 counts that element's sites, in the structure's order.", "The formation energy is relative to fcc Ag, Ni's fitted energy and F₂'s fitted energy.", "Our list of phases has no other structure of this formula, so none was compared.", "r²SCAN+U can choose the wrong magnetic order, or give one to a crystal that really has none."], "caution": "Some of these results are doubtful; see the notes after them.", "structure": {"cell": {"a": 6.487, "b": 9.491, "c": 3.138}, "sites": [["Ag", "4g", -0.0141, 0.3265, 0], ["Ni", "2b", 0, 0, 0.5], ["F", "2d", 0, 0.5, 0.5], ["F", "4g", 0.1572, 0.9193, 0], ["F", "4h", 0.1558, 0.1828, 0.5]], "relaxed_in": "r²SCAN+U (U = 2.4 eV on Ni)", "before_relaxation": {"source": "a calculated one from the Alexandria database", "space_group": "Pbam", "cell": {"a": 6.8, "b": 9.628, "c": 3.18}, "sites": [["Ag", "4g", 0.0066, 0.3252, 0], ["Ni", "2b", 0, 0, 0.5], ["F", "2d", 0, 0.5, 0.5], ["F", "4g", 0.1494, 0.9177, 0], ["F", "4h", 0.155, 0.1809, 0.5]]}}, "values": {"formation_energy_eV_per_atom": -1.634, "energy_above_hull_meV_per_atom": 36, "band_gap_eV": 0.0, "states_at_fermi_level_per_eV_per_atom": 0.17, "unenhanced_sommerfeld_coefficient_mJ_per_K2_per_mol_of_atoms": 0.4, "density_g_per_cm3": 6.35, "volume_Å3_per_atom": 12.07, "magnetic_order": "ferromagnetic", "kind_of_order_is_decided_in_this_method": true, "net_moment_μB_per_formula_unit": 3.0, "dimensions_of_bonding": 3, "is_polar": false, "nearest_neighbours_Å": {"Ni–F": 2.01, "Ag–F": 2.28}, "neighbours": {"Ag": "8 F at 2.28 to 2.66 Å", "Ni": "6 F (2 at 2.01 and 4 at 2.02 Å) [NiF₆ octahedron, angles 78 to 102°]", "F1": "4 Ag at 2.28 Å", "F2": "2 Ni at 2.02 Å (102° apart) and 2 Ag at 2.48 and 2.51 Å", "F3": "1 Ni at 2.01 Å and 4 Ag (2 at 2.35 and 2 at 2.66 Å)"}, "shortest_distances_of_other_pairs_Å": {"Ag–Ag": 3.14, "Ni–Ni": 3.14, "Ag–Ni": 3.47}, "lowest_mixture_of_other_formulas": [{"formula": "AgNiF3", "space_group": "I4/mcm", "share_of_atoms": 0.625, "formation_energy_eV_per_atom": -1.866, "structure_is_from": "our own calculations"}, {"formula": "AgF2", "space_group": "Pbca", "share_of_atoms": 0.375, "formation_energy_eV_per_atom": -1.342, "structure_is_from": "the Materials Project"}], "energy_above_that_mixture_meV_per_atom": 36}, "notes_on_the_results": {"notes": ["DFT reaches this structure both by itself and after a learned potential has taken the relaxation's first steps. No distortion of lower symmetry was looked for, except any that an order of spins or orbitals brings, so the crystal may be unstable against one.", "The states at the Fermi level are averaged over about 0.1 eV. Its bands overlap so little that this average may be what gives it most of them, so they and the Sommerfeld coefficient are only rough.", "Through its 8 F, Ag shares faces with 4 Ag, edges with 1 Ag and 2 Ni, and corners with 6 Ag and 4 Ni. Through its 6 F, Ni shares edges with 4 Ag and 2 Ni, and corners with 8 Ag.", "Occupations of the d shells' natural orbitals, out of 1 for each spin, with U = 2.4 eV on Ni: Ni, majority 1.00 × 5 and minority 1.00, 0.99 × 2, 0.11, 0.10.", "The electrons with a U may settle in several states, and this is the lowest that a search found in this cell.", "It has no gap, as the valence and conduction bands overlap, by at least 0.14 eV.", "The crystal comes out as a metal with its U, which suits insulators: a U favours moments, and an order of charges or orbitals that would open a gap can be missed."]}, "run_times": {"relaxation_and_ground_state": ["The learned potential PET-OMat, first guess at the structure, which DFT may not use (16 atoms): 8 s on 4 vCPUs (Intel Xeon).", "r²SCAN+U single point, 9 runs (16 atoms): from 15 s (24 k-points, spin-polarised, light settings) to 31 s (144 k-points, spin-polarised, light settings) on 4 vCPUs (AMD EPYC), summing to 3.3 min.", "r²SCAN+U single point, 15 runs (spin-polarised, light settings): from 13 s (16 atoms, 162 k-points) to 35 s (32 atoms, 81 k-points) on 16 vCPUs (AMD EPYC), summing to 5.5 min.", "r²SCAN+U search for the lowest filling of the orbitals, 3 runs (16 atoms, spin-polarised, light settings): from 17 s to 1.7 min (both of those: 20 k-points) on 4 vCPUs (AMD EPYC), summing to 3.5 min.", "r²SCAN+U relaxation, 9 runs (spin-polarised): from 19 s (16 atoms, 72 k-points, 7 steps) to 2.9 min (32 atoms, 240 k-points, 9 steps) on 16 vCPUs (AMD EPYC), summing to 8.6 min.", "r²SCAN+U single point (16 atoms, 144 k-points, spin-polarised, light settings): 2.1 min on 4 vCPUs (AMD EPYC).", "r²SCAN+U single point with band energies, 6 runs (16 atoms, 480 k-points, spin-polarised): from 22 s (bands at 10 k-points) to 46 s (bands at 340 k-points) on 16 vCPUs (AMD EPYC), summing to 3.5 min.", "Together these used 5.3 vCPU-hours."]}}